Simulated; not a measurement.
{"formula": "PrTeCl", "space_group": "P4/nmm", "property": "surface energy and band edges", "of": {"face": "(1 1 1)", "termination": "Pr, with Te at 0.37 Å beneath it as cut"}, "method": {"name": "r²SCAN+rVV10 on a slab, with HSE06 for the band edges that are marked so", "program": "our DFT code", "known_error": "In our tests on ten faces, ionisation energies were on average 0.4 eV off in HSE06 and 0.8 in r²SCAN, and up to 1.1 and 1.7 too low (MgO), and seven faces' affinities 0.3 and 0.4 eV off on average, and up to 0.9 and 1.2; the surface energy is untested."}, "notes": ["The cut breaks 7.1 Pr–Cl (2.99 Å) and 7.1 Pr–Te (3.33 Å) bonds per nm², for the two new faces together.", "The band edges leave out the 4f levels of Pr, which may really lie in the gap and set the ionisation energy or the affinity.", "The slab is bare and stoichiometric. A learned potential (PET-OMat) chose its cut and starting positions, from which r²SCAN+rVV10 relaxed it, with its middle held. A reconstruction may have been missed.", "The remaining notes are on the crystal's structure and ground state.", "Pr is calculated as trivalent, with its 4f electrons held in the core, so their moment and levels are left out. Its PAW file is pslibrary's, regenerated with an added f projector that was set by agreement with VASP.", "With spin–orbit coupling a gap in r²SCAN+rVV10 is usually too narrow, so it needn't be nearer the real one than the gap without.", "The ground state's values with spin–orbit coupling are our DFT code's without it, plus the changes that VASP finds in r²SCAN, since our DFT code can't add it with our PAW files that hold 4f electrons in the core."], "caution": "The crystal's structure or ground state is in some doubt; see the notes after the results.", "values": {"surface_energy_J_per_m2": 0.61, "ionisation_energy_eV": 4.56, "electron_affinity_eV": 3.83, "ionisation_energy_hse06_eV": 4.7, "electron_affinity_hse06_eV": 3.69, "gap_at_face_eV": 0.73, "tensile_surface_stress_averaged_over_directions_N_per_m": 0.6, "outer_atoms_move_out_from_slab_middle_A": {"Pr": -0.44}}, "structure": {"origin_choice": 2, "cell": {"a": 4.484, "c": 8.239}, "sites": [["Pr", "2c", 0.25, 0.25, 0.2397], ["Te", "2c", 0.25, 0.25, 0.6363], ["Cl", "2a", 0.75, 0.25, 0]], "relaxed_in": "r²SCAN+rVV10", "starting_structure": "a calculated one from the Materials Project", "slab": {"atoms": 42, "thickness_A": 20.7, "surface_cell": {"a": 6.34, "b": 9.38, "gamma": 70.2}}}, "ground_state": {"method": "r²SCAN+rVV10", "program": "our DFT code", "energy_above_hull_meV_per_atom": 0, "magnetic_order_without_4f_moments": "none"}, "notes_on_the_results": {"notes": ["The values leave out spin–orbit coupling, which takes the crystal's gap from 0.73 to 0.43 eV, and can move both band edges.", "The remaining notes are on the crystal's structure and ground state.", "The ground state's band edges weren't searched for again with spin–orbit coupling, so its gap with that may be too wide.", "At its size, the gap in r²SCAN+rVV10 is typically 20 to 40% too narrow, by our tests, and can be under half the real one."]}, "run_times": {"this_property": ["The learned potential PET-OMat, first guess at the structure, which DFT may not use (6 atoms): 9 s on 4 vCPUs (AMD EPYC).", "The learned potential PET-OMat, screening and relaxations of candidate slabs, 4 runs (at most 128 atoms): from 19 s (1 face) to 4.5 min (12 faces) on 16 vCPUs (AMD EPYC), summing to 6.1 min.", "Our DFT code, r²SCAN+rVV10 relaxation in a fixed cell, 8 runs (cell with vacuum): from 8 s (12 atoms, 25 k-points, 4 steps) to 45 s (42 atoms, 16 k-points, 6 steps) on 16 vCPUs, summing to 3.1 min.", "Our DFT code, r²SCAN+rVV10 single point, 9 runs: from 7 s (6 atoms, 245 k-points) to 31 s (24 atoms, 8 k-points, cell with vacuum) on 4 vCPUs, summing to 2.3 min.", "Our DFT code, r²SCAN+rVV10 single point, 6 runs (cell with vacuum): from 10 s (18 atoms, 49 k-points) to 32 s (42 atoms, 15 k-points) on 16 vCPUs, summing to 2.0 min.", "Our DFT code, r²SCAN+rVV10 single point with band energies, 4 runs (cell with vacuum): from 13 s (18 atoms, 49 k-points, bands at 23 k-points) to 47 s (42 atoms, 15 k-points, bands at 15 k-points) on 16 vCPUs (AMD EPYC), summing to 2.1 min.", "Our DFT code, r²SCAN+rVV10 single point with band energies, 2 runs (6 atoms, bands at 1 k-point): 9 s (108 k-points) and 9 s (128 k-points) on 4 vCPUs (Intel Xeon).", "Our DFT code, HSE06 single point, 5 runs: from 21 s (6 atoms, 108 k-points) to 28 min (30 atoms, 9 k-points, cell with vacuum) on 16 vCPUs, summing to 45 min.", "Together these used 16 vCPU-hours.", "These runs were for 4 cuts of its faces together."]}}